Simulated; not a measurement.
{"formula": "NiTiO3", "space_group": "R-3", "property": "formation and cohesive energy", "units": {"formation energy": "eV per atom", "cohesive energy": "eV per atom"}, "notes": ["The measured volume is a single paper's, mostly at room temperature, and other papers' can differ from it by 1 or 2%.", "These energies are for 0 K, without zero-point motion, and without spin–orbit coupling unless their method names it.", "The starting structure is a measured one from the Crystallography Open Database, with 10 atoms in the primitive cell.", "The ground states with a U are in r²SCAN+U (U = 2.4 eV on Ni and 1.4 eV on Ti) and PBE+U (U = 6.2 eV on Ni).", "Each ground state has the lowest of a few collinear magnetic orders, which needn't be the real crystal's.", "A method without structure_from relaxed the crystal itself. Its time sums all of its runs on this crystal, with any search of magnetic orders. A method with structure_from starts from that ground state, whose runs its time leaves out, and so does one with relaxed_again_from, which then relaxes the crystal by its own method. Runs on elements and free atoms, which many crystals share, are mostly left out too. Machines differ, so like runs' times can differ severalfold. K-points are counted before symmetry."], "notes_on_several_methods": [{"methods": ["B3LYP", "HSE06", "HSE06+D3", "HSEsol", "PBE0", "r²SCAN0", "r²SCANh"], "note": "Elemental Ni's magnetic order and energy are in doubt, since its d orbitals have several states. In our tests in HSE06, a ferromagnet of lower symmetry lay 0.05 eV per atom below the cubic one that was compared."}], "calculated": {"learned potentials": [{"method": "PET-OMATPES (a learned potential that was trained on r²SCAN), at its own relaxed structure and not DFT's", "program": "UPET 0.3.1; MACE 0.3.16; ASE 3.30", "values": {"formation energy": -2.443}, "vCPU_hours": 0.64, "longest_run": "The learned potentials MACE-MPA-0, PET-MAD, PET-OMat and PET-OMATPES, relaxation in each (30 atoms): 62 s on 4 vCPUs (AMD EPYC)"}], "the local density approximation": [{"method": "LDA", "program": "our DFT code", "notes": ["Its PAW files were made for PBE, and in tests two programs' LDA formation energies typically differed by 0.01 eV per atom, and by 0.02 in oxides."], "values": {"formation energy": -2.349}, "magnetic_order": "antiferromagnetic", "vCPU_hours": 1.0, "longest_run": "Our DFT code, LDA single point (10 atoms, 432 k-points, spin-polarised): 54 s on 4 vCPUs (Intel Xeon)"}], "GGAs": [{"method": "BLYP", "program": "our DFT code", "values": {"formation energy": -2.203}, "magnetic_order": "antiferromagnetic", "vCPU_hours": 0.76, "longest_run": "Our DFT code, BLYP relaxation (10 atoms, 98 k-points, spin-polarised, 8 steps): 2.1 min on 4 vCPUs (Intel Xeon)"}, {"method": "PBE", "program": "VASP 6.6.1", "values": {"formation energy": -2.079}, "magnetic_order": "antiferromagnetic"}, {"method": "PBE", "program": "our DFT code", "values": {"formation energy": -2.074}, "magnetic_order": "antiferromagnetic", "vCPU_hours": 0.4, "longest_run": "Our DFT code, PBE relaxation (10 atoms, 98 k-points, spin-polarised, 8 steps): 68 s on 4 vCPUs (Intel Xeon)"}, {"method": "PBEsol", "program": "our DFT code", "values": {"formation energy": -2.13}, "magnetic_order": "antiferromagnetic", "vCPU_hours": 0.58, "longest_run": "Our DFT code, PBEsol single point (20 atoms, 64 k-points, spin-polarised, light settings): 41 s on 4 vCPUs (Intel Xeon)"}, {"method": "PBEsol", "program": "VASP 6.6.1", "values": {"formation energy": -2.139}, "magnetic_order": "antiferromagnetic"}, {"method": "revPBE", "program": "our DFT code", "values": {"formation energy": -1.935}, "magnetic_order": "antiferromagnetic", "vCPU_hours": 0.76, "longest_run": "Our DFT code, revPBE single point with band energies (10 atoms, 432 k-points, bands at 22 k-points, spin-polarised): 2.2 min on 4 vCPUs (Intel Xeon)"}, {"method": "RPBE", "program": "our DFT code", "values": {"formation energy": -1.928}, "magnetic_order": "antiferromagnetic", "vCPU_hours": 0.58, "longest_run": "Our DFT code, RPBE relaxation (10 atoms, 98 k-points, spin-polarised, 8 steps): 2.4 min on 4 vCPUs (Intel Xeon)"}], "GGAs with dispersion forces": [{"method": "BEEF-vdW", "program": "VASP 6.6.1", "values": {"formation energy": -2.101}, "magnetic_order": "antiferromagnetic"}, {"method": "optB86b-vdW", "program": "VASP 6.6.1", "values": {"formation energy": -2.247}, "magnetic_order": "antiferromagnetic"}, {"method": "optB88-vdW", "program": "VASP 6.6.1", "values": {"formation energy": -2.339}, "magnetic_order": "antiferromagnetic"}, {"method": "PBE+D3", "program": "our DFT code", "caution": "Some of these results are doubtful; see the notes after them.", "values": {"formation energy": -2.1}, "magnetic_order": "antiferromagnetic", "vCPU_hours": 0.47, "longest_run": "Our DFT code, PBE+D3 relaxation (10 atoms, 98 k-points, spin-polarised, 7 steps): 62 s on 4 vCPUs (Intel Xeon)", "notes_on_the_results": {"notes": ["D3's coefficients change steeply with this crystal's size, which may have given it a false cell, energy, modulus or magnetic order."]}}, {"method": "rev-vdW-DF2", "program": "VASP 6.6.1", "values": {"formation energy": -2.234}, "magnetic_order": "antiferromagnetic"}, {"method": "revPBE+D3", "program": "our DFT code", "caution": "Some of these results are doubtful; see the notes after them.", "values": {"formation energy": -1.994}, "magnetic_order": "antiferromagnetic", "vCPU_hours": 0.68, "longest_run": "Our DFT code, revPBE+D3 relaxation (10 atoms, 98 k-points, spin-polarised, 4 steps): 80 s on 4 vCPUs (Intel Xeon)", "notes_on_the_results": {"notes": ["D3's coefficients change steeply with this crystal's size, which may have given it a false cell, energy, modulus or magnetic order."]}}, {"method": "rVV10", "program": "VASP 6.6.1", "values": {"formation energy": -2.292}, "magnetic_order": "antiferromagnetic"}, {"method": "vdW-DF-cx", "program": "VASP 6.6.1", "values": {"formation energy": -2.186}, "magnetic_order": "antiferromagnetic"}, {"method": "vdW-DF2", "program": "VASP 6.6.1", "values": {"formation energy": -2.41}, "magnetic_order": "antiferromagnetic"}, {"method": "vdW-DF3-opt2", "program": "VASP 6.6.1", "values": {"formation energy": -2.267}, "magnetic_order": "antiferromagnetic"}, {"method": "BEEF-vdW, with its ensemble's spread", "program": "VASP 6.6.1", "relaxed_again_from": "r²SCAN+U", "magnetic_order_of_its_ground_state": "antiferromagnetic", "uncertainty_of_the_calculation": {"formation energy": 0.26}, "values": {"formation energy": -2.101}}], "meta-GGAs": [{"method": "LAK", "program": "VASP 6.6.1", "values": {"formation energy": -2.606}, "magnetic_order": "antiferromagnetic", "notes_on_the_results": {"notes": ["Its formation energy is from ferromagnetic fcc Ni (space group Fm-3m), ω-Ti (space group P6/mmm, ferrimagnetic in LAK, unlike the real metal; LAK puts this form 16 meV per atom lower than hcp Ti) and O₂ molecules."]}}, {"method": "MS2", "program": "VASP 6.6.1", "values": {"formation energy": -2.367}, "magnetic_order": "antiferromagnetic"}, {"method": "revTPSS", "program": "VASP 6.6.1", "notes": ["In our tests this functional took one or more elements, which it isn't run on, to energies that seem too low by over 0.1 eV per atom. A compound could do the same."], "values": {"formation energy": -2.13}, "magnetic_order": "antiferromagnetic"}, {"method": "r²SCAN", "program": "our DFT code", "values": {"formation energy": -2.476, "cohesive energy": 6.05}, "magnetic_order": "antiferromagnetic", "vCPU_hours": 0.69, "longest_run": "Our DFT code, r²SCAN single point (10 atoms, 4×4×4 k-mesh, spin-polarised, light settings): 28 s on 4 vCPUs (Intel Xeon)", "notes_on_the_results": {"notes": ["Its formation energy is from ferromagnetic fcc Ni (space group Fm-3m), ω-Ti (space group P6/mmm, lower in r²SCAN than its usual form) and O₂ molecules."]}}, {"method": "r²SCAN", "program": "VASP 6.6.1", "values": {"formation energy": -2.492, "cohesive energy": 6.03}, "magnetic_order": "antiferromagnetic", "notes_on_the_results": {"notes": ["Its formation energy is from ferromagnetic fcc Ni (space group Fm-3m), ω-Ti (space group P6/mmm, lower in r²SCAN than its usual form) and O₂ molecules."]}}, {"method": "r²SCAN", "program": "ABINIT 10.8.3", "notes": ["With this program's PAW files, the formation energies of some oxides, nitrides and fluorides lay 0.04 to 0.07 eV per atom from another program's in tests."], "values": {"formation energy": -2.476}, "magnetic_order": "antiferromagnetic", "notes_on_the_results": {"notes": ["Its formation energy is from ferromagnetic fcc Ni (space group Fm-3m), ω-Ti (space group P6/mmm, lower in r²SCAN than its usual form) and O₂ molecules."]}}, {"method": "r²SCAN+D3", "program": "our DFT code", "values": {"formation energy": -2.491}, "magnetic_order": "antiferromagnetic", "vCPU_hours": 0.97, "longest_run": "Our DFT code, r²SCAN+D3 single point (20 atoms, 32 k-points, spin-polarised, light settings): 48 s on 4 vCPUs (Intel Xeon)"}, {"method": "r²SCAN+D4", "program": "our DFT code", "values": {"formation energy": -2.522}, "magnetic_order": "antiferromagnetic", "vCPU_hours": 0.96, "longest_run": "Our DFT code, r²SCAN+D4 single point (10 atoms, 98 k-points, spin-polarised): 44 s on 4 vCPUs (Intel Xeon)"}, {"method": "r²SCAN+rVV10", "program": "our DFT code", "values": {"formation energy": -2.527, "cohesive energy": 6.2}, "magnetic_order": "antiferromagnetic", "vCPU_hours": 1.5, "longest_run": "Our DFT code, r²SCAN+rVV10 relaxation (10 atoms, 98 k-points, spin-polarised, 8 steps): 55 s on 16 vCPUs (Intel Xeon)", "notes_on_the_results": {"notes": ["Its formation energy is from ferromagnetic fcc Ni (space group Fm-3m), ω-Ti (space group P6/mmm, lower in r²SCAN+rVV10 than its usual form) and O₂ molecules."]}}], "functionals with a Hubbard U": [{"method": "PBE+U", "program": "our DFT code", "is_fitted_to_such_measurements": true, "notes": ["The reference energies of O₂, F₂, Cl₂ and each metal with a U, and most values of U, were fitted to measured formation enthalpies, which may have included this crystal's."], "values": {"formation energy": -2.515}, "magnetic_order": "antiferromagnetic", "vCPU_hours": 0.45, "longest_run": "Our DFT code, PBE+U single point (10 atoms, 432 k-points, spin-polarised): 1.7 min on 4 vCPUs (Intel Xeon)"}, {"method": "r²SCAN+U", "program": "our DFT code", "is_fitted_to_such_measurements": true, "notes": ["The reference energies of O₂, F₂, Cl₂ and each metal with a U, and most values of U, were fitted to measured formation enthalpies, which may have included this crystal's."], "values": {"formation energy": -2.483}, "magnetic_order": "antiferromagnetic", "vCPU_hours": 1.2, "longest_run": "Our DFT code, r²SCAN+U single point (10 atoms, 8×8×8 k-mesh, spin-polarised): 85 s on 16 vCPUs (Intel Xeon)"}], "hybrid functionals": [{"method": "B3LYP", "program": "our DFT code", "values": {}, "magnetic_order": "antiferromagnetic", "vCPU_hours": 5.5, "longest_run": "Our DFT code, B3LYP relaxation (20 atoms, 32 k-points, spin-polarised, 8 steps): 6.9 min on 16 vCPUs (Intel Xeon)"}, {"method": "HSE06", "program": "our DFT code", "values": {"formation energy": -2.527}, "magnetic_order": "antiferromagnetic", "vCPU_hours": 5.4, "longest_run": "Our DFT code, HSE06 relaxation (20 atoms, 32 k-points, spin-polarised, 5 steps): 7.2 min on 16 vCPUs (Intel Xeon)", "notes_on_the_results": {"notes": ["Its formation energy is from fcc Ni (space group Fm-3m, antiferromagnetic in the lowest state that our search found in HSE06, unlike the real metal), ω-Ti (space group P6/mmm, ferrimagnetic in the lowest state that our search found in HSE06, unlike the real metal; HSE06 puts this form 38 meV per atom lower than hcp Ti) and O₂ molecules."]}}, {"method": "HSE06+D3", "program": "our DFT code", "caution": "Some of these results are doubtful; see the notes after them.", "values": {"formation energy": -2.528}, "magnetic_order": "antiferromagnetic", "vCPU_hours": 11, "longest_run": "Our DFT code, HSE06+D3 relaxation (20 atoms, 32 k-points, spin-polarised, 6 steps): 23 min on 16 vCPUs (Intel Xeon)", "notes_on_the_results": {"notes": ["Its formation energy is from ferromagnetic fcc Ni (space group Fm-3m), ω-Ti (space group P6/mmm, ferrimagnetic in the lowest state that our search found in HSE06+D3, unlike the real metal; HSE06+D3 puts this form 37 meV per atom lower than hcp Ti) and O₂ molecules.", "D3's coefficients change steeply with this crystal's size, which may have given it a false cell, energy, modulus or magnetic order."]}}, {"method": "HSEsol", "program": "our DFT code", "values": {"formation energy": -2.581}, "magnetic_order": "antiferromagnetic", "vCPU_hours": 6.7, "longest_run": "Our DFT code, HSEsol relaxation (20 atoms, 32 k-points, spin-polarised, 6 steps): 7.7 min on 16 vCPUs (Intel Xeon)", "notes_on_the_results": {"notes": ["Its formation energy is from ferromagnetic fcc Ni (space group Fm-3m), ω-Ti (space group P6/mmm, ferrimagnetic in the lowest state that our search found in HSEsol, unlike the real metal; HSEsol puts this form 27 meV per atom lower than hcp Ti) and O₂ molecules."]}}, {"method": "PBE0", "program": "our DFT code", "values": {}, "magnetic_order": "antiferromagnetic", "vCPU_hours": 4.6, "longest_run": "Our DFT code, PBE0 relaxation (20 atoms, 32 k-points, spin-polarised, 5 steps): 5.1 min on 16 vCPUs (Intel Xeon)", "notes_on_the_results": {"notes": ["Its formation energy is from fcc Ni (space group Fm-3m, antiferromagnetic in the lowest state that our search found in PBE0, unlike the real metal), ω-Ti (space group P6/mmm; PBE0 puts this form 12 meV per atom lower than hcp Ti) and O₂ molecules."]}}, {"method": "r²SCAN0", "program": "our DFT code", "values": {}, "magnetic_order": "antiferromagnetic", "vCPU_hours": 10, "longest_run": "Our DFT code, r²SCAN0 relaxation (10 atoms, 4×4×4 k-mesh, spin-polarised, 6 steps): 7.2 min on 16 vCPUs (Intel Xeon)", "notes_on_the_results": {"notes": ["Its formation energy is from fcc Ni (space group Fm-3m, antiferromagnetic in the lowest state that our search found in r²SCAN0, unlike the real metal), ω-Ti (space group P6/mmm; r²SCAN0 puts this form 25 meV per atom lower than hcp Ti) and O₂ molecules."]}}, {"method": "r²SCANh", "program": "our DFT code", "values": {}, "magnetic_order": "antiferromagnetic", "vCPU_hours": 4.8, "longest_run": "Our DFT code, r²SCANh relaxation (20 atoms, 32 k-points, spin-polarised, 5 steps): 3.8 min on 16 vCPUs (Intel Xeon)"}]}, "without_a_value": [{"methods": ["AM05 in VASP"], "why": "It ran, and gave no value of this that we count. Its report says: Elemental O couldn't be calculated in AM05, so there is no formation energy."}, {"methods": ["SCAN in VASP"], "why": "Our set-up doesn't run it."}, {"methods": ["r²SCAN-L in VASP"], "why": "Our set-up doesn't run it."}, {"methods": ["OFR2 in VASP"], "why": "Our set-up doesn't run it."}, {"methods": ["AFQMC on cohesion"], "why": "Our set-up doesn't run it: This set-up of AFQMC has no energy for a free atom of Ni."}, {"methods": ["diffusion Monte Carlo on cohesion"], "why": "Our set-up doesn't run it: As it's set up here, diffusion Monte Carlo takes only an insulator without moments, and this crystal isn't one."}, {"methods": ["the RPA on formation and cohesion"], "why": "It gave no result. On the k-mesh that its cell needs, one of the RPA's runs could outlast the 20 hours on 32 vCPUs that a run is given here."}]}